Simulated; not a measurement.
{"formula": "Sr2Ca3P4", "space_group": "P2_1/c", "property": "electric field gradients and quadrupole couplings", "method": {"name": "r²SCAN", "program": "dft", "known_error": "In our tests on 74 crystals, 83 quadrupole couplings of various elements lay typically 10% from the measured ones, and within 25% four times in five, though small ones can be far off."}, "notes": ["The gradients are for atoms at rest. Vzz is the tensor's principal value of largest size. A coupling is the size of eQVzz/h, for the isotope's tabulated quadrupole moment Q (Stone, IAEA, INDC(NDS)-0833, 2021). A site's number counts its element's sites in the structure's order.", "The remaining notes are on the crystal's structure and ground state.", "The gap in r²SCAN is typically 20 to 30% too narrow, by our tests."], "structure": {"cell": {"a": 8.281, "b": 7.725, "c": 7.675, "beta": 113.98}, "sites": [["Sr", "4e", 0.3084, 0.1805, 0.4505], ["Ca", "2a", 0, 0, 0], ["Ca", "4e", 0.2844, 0.6518, 0.2859], ["P", "4e", 0.0054, 0.106, 0.6074], ["P", "4e", 0.3939, 0.5364, 0.6762]], "relaxed_in": "r²SCAN", "starting_structure": "a guess, made by putting other elements into another crystal's structure, and relaxing or resizing it with learned potentials"}, "values": {"sites": {"Sr": {"Vzz_1e21_V_per_m2": -6.97, "asymmetry": 0.58, "isotope": "87Sr", "quadrupole_coupling_size_MHz": 51.4, "highest_NQR_line_MHz": 8.33}, "Ca1": {"Vzz_1e21_V_per_m2": -3.08, "asymmetry": 0.13, "Vzz_axis": "towards a neighbouring P", "isotope": "43Ca", "quadrupole_coupling_size_MHz": 3.04, "highest_NQR_line_MHz": 0.651}, "Ca2": {"Vzz_1e21_V_per_m2": -3.24, "asymmetry": 0.39, "Vzz_axis": "at 21° to its shortest bond (to P)", "isotope": "43Ca", "quadrupole_coupling_size_MHz": 3.19, "highest_NQR_line_MHz": 0.674}, "P1": {"Vzz_1e21_V_per_m2": 12.1, "asymmetry": 0.14}, "P2": {"Vzz_1e21_V_per_m2": 1.68, "asymmetry": 0.51}}}, "ground_state": {"method": "r²SCAN", "program": "dft", "energy_above_hull_meV_per_atom": 0, "magnetic_order": "none"}, "run_times": {"this_property": ["r²SCAN single point with electric field gradients (18 atoms, 90 k-points): 9 s on 16 vCPUs (AMD EPYC)."]}}